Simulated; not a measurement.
{"formula": "C24H26N4Ni2O16", "space_group": "P-1", "property": "effective masses", "method": {"name": "r²SCAN+rVV10 without spin–orbit coupling or phonons, as the bare bands' conductivity masses, averaged over each edge's carriers at 300 K", "program": "The DFT code and BoltzTraP2 26.3.1"}, "notes": ["A carrier's mass is the harmonic mean over directions.", "The distance to the next band is the least at one k-point, among the states within 0.1 eV of the edge.", "The moments are held in their order, which a real crystal may have lost at 300 K. Another order, even of nearly the same energy, can halve or double a heavy mass.", "Values are capped at 50 mₑ. A heavier mass is only rough, and the interpolation's noise can make it far too light.", "Coordinates of k are in the reciprocal axes of the conventional cell.", "The remaining notes are on the crystal's structure and ground state.", "Without a U, the gap in r²SCAN+rVV10 of a compound with moments on an open d shell can be several times too narrow.", "r²SCAN+rVV10 can choose the wrong magnetic order, or give one to a crystal that really has none."], "caution": "Some of these results are doubtful; see the notes after them.", "structure": {"cell": {"a": 7.53, "b": 10.08, "c": 10.686, "alpha": 105.96, "beta": 105.54, "gamma": 109.29}, "sites": [["N", "2i", 0.0751, 0.2577, 0.2061], ["N", "2i", 0.3969, 0.9107, 0.6601], ["H", "2i", 0.0223, 0.3835, 0.7067], ["H", "2i", 0.0788, 0.049, 0.7445], ["H", "2i", 0.1362, 0.8937, 0.3447], ["H", "2i", 0.1904, 0.5857, 0.9557], ["H", "2i", 0.1985, 0.5725, 0.483], ["H", "2i", 0.1649, 0.2684, 0.9363], ["H", "2i", 0.3577, 0.9884, 0.8467], ["H", "2i", 0.3733, 0.3325, 0.9138], ["H", "2i", 0.4056, 0.8329, 0.4631], ["H", "2i", 0.4121, 0.5951, 0.7122], ["H", "2i", 0.4018, 0.5225, 0.1163], ["H", "2i", 0.4528, 0.3662, 0.7283], ["H", "2i", 0.4475, 0.3072, 0.1239], ["Ni", "2i", 0.3653, 0.127, 0.2469], ["C", "2i", -0.0045, 0.4847, 0.7317], ["C", "2i", 0.0546, 0.7247, 0.8974], ["C", "2i", 0.0815, 0.9806, 0.5335], ["C", "2i", 0.0885, 0.5956, 0.8692], ["C", "2i", 0.1269, 0.4914, 0.3737], ["C", "2i", 0.1475, 1.0047, 0.6767], ["C", "2i", 0.1581, 0.8575, 0.0395], ["C", "2i", 0.1641, 0.3624, 0.3435], ["C", "2i", 0.1768, 0.9168, 0.456], ["C", "2i", 0.2963, 0.338, 0.4605], ["C", "2i", 0.304, 0.9694, 0.7356], ["C", "2i", 0.3306, 0.8833, 0.5217], ["O", "2i", 0.0987, 0.8428, 0.1359], ["O", "2i", 0.1002, 0.1328, 0.1648], ["O", "2i", 0.302, 0.9753, 0.0534], ["O", "2i", 0.318, 0.4112, 0.5833], ["O", "2i", 0.3132, 0.3334, 0.9859], ["O", "2i", 0.3785, 0.2491, 0.433], ["O", "2i", 0.4781, 0.6316, 0.1789], ["O", "2i", 0.4698, 0.6965, 0.7888]], "relaxed_in": "r²SCAN+rVV10", "starting_structure": "a measured one from the Crystallography Open Database"}, "values": {"electron_mass_mₑ": 17, "electron_masses_by_direction_mₑ": {"at 3° from b": 8.2, "at 15° from [10−1]": 30, "at 24° from [111]": 39}, "electron_density_of_states_mass_mₑ": 9.9, "effective_density_of_conduction_states_at_300_K_per_cm3": 7.9e+20, "conduction_bottom_at": "near k = (−0.35, 0.41, 0.06)", "distance_to_the_next_conduction_band_of_its_spin_eV": 0.09, "hole_mass_mₑ": "over 50", "hole_masses_by_direction_mₑ": {"at 7° from [111]": "over 50", "at 15° from a": "over 50", "at 12° from [01−1]": "over 50"}, "hole_density_of_states_mass_mₑ": 19, "effective_density_of_valence_states_at_300_K_per_cm3": 2e+21, "valence_top_at": "zone-boundary point k = (0.5, 0, −0.5)", "distance_to_the_next_valence_band_of_its_spin_eV": 0.43}, "ground_state": {"method": "r²SCAN+rVV10", "program": "dft", "energy_above_hull_meV_per_atom": 219, "magnetic_order": "antiferromagnetic"}, "notes_on_the_results": {"notes": ["The valence band comes within 0.02 eV of its top at a point near k = (−0.35, 0.41, 0.06) too.", "Holes, whose edge lies at the zone-boundary point k = (0.5, 0, −0.5): 120 mₑ at 7° from [111], 300 at 15° from a and 1300 at 12° from [01−1], with a harmonic mean of 250. Their band comes within 0.02 eV of that edge at a point near k = (−0.35, 0.41, 0.06), where the gap counts as direct. Their density-of-states mass, with all bands and valleys, is 18.7 mₑ. At the edge's own wavevector, the next band of its spin lies 0.44 eV lower. Among the states within 0.1 eV of the edge, that vertical distance falls to about 0.43 eV.", "HSE06 puts the conduction bottom at zone-boundary point k = (0.5, −0.5, 0), so the electrons' masses may differ from these.", "HSE06 puts the valence top at zone-boundary point k = (0.5, −0.5, 0), so the holes' masses may differ from these.", "The gap of these bands, 2.11 eV, is well under HSE06's, 3.56, but HSE06 can overstate the gaps of such compounds, so either may be the nearer.", "The remaining notes are on the crystal's structure and ground state.", "Its volume ends 7% smaller than in the measured structure from which it began. The calculation leaves out thermal and zero-point expansion."], "on_the_method": {"known_error": "We have no test on magnets or on bands as narrow as its electrons' and holes', whose masses depend strongly on the functional, and whose real carriers often hop as small polarons."}}, "run_times": {"this_property": ["r²SCAN+rVV10 single point with band energies, 5 runs (72 atoms, 72 k-points, spin-polarised): from 95 s (bands at 1 k-point) to 8.7 min (bands at 320 k-points) on 16 vCPUs (AMD EPYC), summing to 27 min.", "BoltzTraP2, band interpolation and Boltzmann transport (72 atoms, 12 bands, 216 irreducible k-points): 5 s on 4 vCPUs (AMD EPYC).", "Together these used 7.1 vCPU-hours."]}}